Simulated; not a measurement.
{"formula": "CsSc5S8", "space_group": "C2/m", "property": "electric field gradients and quadrupole couplings", "method": {"name": "r²SCAN", "program": "dft", "known_error": "In our tests on 74 crystals, 83 quadrupole couplings of various elements lay typically 10% from the measured ones, and within 25% four times in five, though small ones can be far off."}, "notes": ["The gradients are for atoms at rest. Vzz is the tensor's principal value of largest size. A coupling is the size of eQVzz/h, for the isotope's tabulated quadrupole moment Q (Stone, IAEA, INDC(NDS)-0833, 2021). A site's number counts its element's sites in the structure's order.", "The remaining notes are on the crystal's structure and ground state.", "The gap in r²SCAN is typically 20 to 30% too narrow, by our tests."], "caution": "Some of these results are doubtful; see the notes after them.", "structure": {"cell": {"a": 19.163, "b": 3.744, "c": 9.324, "beta": 104.41}, "sites": [["Cs", "2a", 0, 0, 0], ["Sc", "2d", 0, 0.5, 0.5], ["Sc", "4i", 0.1574, 0, 0.4653], ["Sc", "4i", 0.2047, 0, 0.8416], ["S", "4i", 0.0778, 0, 0.6504], ["S", "4i", 0.2658, 0, 0.3469], ["S", "4i", 0.3301, 0, 0.0108], ["S", "4i", 0.4146, 0, 0.6753]], "relaxed_in": "r²SCAN", "starting_structure": "a calculated one from the Alexandria database"}, "values": {"sites": {"Cs": {"Vzz_1e21_V_per_m2": 9.21, "asymmetry": 0.59, "isotope": "133Cs", "quadrupole_coupling_size_MHz": 0.764, "highest_NQR_line_MHz": 0.158}, "Sc1": {"Vzz_1e21_V_per_m2": -0.6, "asymmetry": 0.76, "Vzz_axis": "towards a neighbouring S", "isotope": "45Sc", "quadrupole_coupling_size_MHz": 3.19, "highest_NQR_line_MHz": 0.641}, "Sc2": {"Vzz_1e21_V_per_m2": 0.81, "asymmetry": 0.39, "Vzz_axis": "at 50° to its shortest bond (to S)", "isotope": "45Sc", "quadrupole_coupling_size_MHz": 4.3, "highest_NQR_line_MHz": 0.906}, "Sc3": {"Vzz_1e21_V_per_m2": 0.96, "asymmetry": 0.93, "Vzz_axis": "at 50° to its shortest bond (to S)", "isotope": "45Sc", "quadrupole_coupling_size_MHz": 5.11, "highest_NQR_line_MHz": 0.994}, "S1": {"Vzz_1e21_V_per_m2": 1.75, "asymmetry": 0.86, "isotope": "33S", "quadrupole_coupling_size_MHz": 2.94, "highest_NQR_line_MHz": 1.64}, "S2": {"Vzz_1e21_V_per_m2": -2.81, "asymmetry": 0.8, "isotope": "33S", "quadrupole_coupling_size_MHz": 4.72, "highest_NQR_line_MHz": 2.6}, "S3": {"Vzz_1e21_V_per_m2": 0.24, "asymmetry": 0.21, "isotope": "33S", "quadrupole_coupling_size_MHz": 0.396, "highest_NQR_line_MHz": 0.199}, "S4": {"Vzz_1e21_V_per_m2": 0.59, "asymmetry": 0.09, "isotope": "33S", "quadrupole_coupling_size_MHz": 0.997, "highest_NQR_line_MHz": 0.499}}}, "ground_state": {"method": "r²SCAN", "program": "dft", "energy_above_hull_meV_per_atom": 2, "magnetic_order": "none"}, "notes_on_the_results": {"notes": ["Where the asymmetry is near 1, Vzz's sign and axis say little."]}, "run_times": {"this_property": ["r²SCAN single point with electric field gradients (14 atoms, 144 k-points): 5 s on 16 vCPUs (AMD EPYC)."]}}